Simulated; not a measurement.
{"material": "amorphous SiO₂/largely crystalline HfO₂ with an oxide layer of 50% Be and 50% Ge", "family": "dipole layers between amorphous silica and largely crystalline hafnia", "design": {"dopant": "Be", "codopant": "Ge", "share": 50}, "added_cations_1e14_per_cm2": {"Be": 3.63, "Ge": 3.63}, "method": "Learned potentials made this structure. NEP89 quenched the two films, and PET-MAD relaxed them, and then, with every mass set to 25 u, melted the middle of the stack at 5000 K, held it at 3200 K for 4.5 ps, cooled it to 1400 K in 9 ps and then to 100 K, and relaxed it. r²SCAN at 500 eV (PAW, Γ point, dipole correction) then relaxed it for up to 12 steps, towards 0.12 eV/Å. Atoms tagged 0 stayed where the potentials put them, and those tagged 2 moved as one body. The undoped stacks' and crystalline oxides' values were calculated beforehand in the DFT code, with the same PAW files. A threshold shift is the vacuum step of a blank, which is the same stack with a layer of HfO₂, less this stack's.", "check_against_measurements": "This method missed its check: for six elements, differences between mean shifts were 0.32 V off, where 0.25 was allowed and predicting no change gives 0.44. That supports a large change's direction, and not its size. The other quantities are unchecked. No measured shift was compared for Be. No measured shift was compared for Ge.", "limits": "There is no silicon channel, gate metal or fixed charge, and the layer was put at the interface by hand. The potentials have no explicit long-range electrostatics. PET-MAD's energies favour large dipoles more than r²SCAN's do, so it probably exaggerates differences between layers. The slab's free faces can set its gap. The melt's height is fixed by an assumed volume for each oxide, which the added thickness mostly repeats.", "note": "This is one small glass. Its step scatters from glass to glass by 0.6 to 1.2 V, depending on the layer, so only the mean of many is a prediction. A state's shares are as the DFT code divides it among the atoms, and another division would give other shares.", "zero_of_the_shifts": "The blank only adds HfO₂ to HfO₂, which should shift nothing, yet its vacuum step lies 0.26 ± 0.05 V from that of the stack with no layer, for an unknown cause. So the zero of these shifts is unsure by about that much, and those from the blank were mostly more negative than the measured ones.", "threshold_shift_of_all_cells_V": {"mean": 0.158, "standard_error": 0.072, "cells": 126, "mean_from_the_stack_with_no_layer": 0.423}, "r2SCAN": {"vacuum_step_hafnia_less_silica_eV": -1.326, "slab_gap_eV": 4.023, "highest_filled_state_shares": {"O": 0.94, "Si": 0.03, "Hf": 0.01, "Be": 0.02, "Ge": 0.0}, "lowest_empty_state_shares": {"O": 0.39, "Si": 0.0, "Hf": 0.61, "Be": 0.0, "Ge": 0.0}, "threshold_shift_V": 0.358, "largest_force_left_eV_per_angstrom": 0.091, "dopants": {"Be": {"effective_coordination_number": 3.31, "oxygen_bond_angstrom": 1.579, "share_of_its_oxygens_on_Si": 0.45, "share_of_its_oxygens_on_Hf": 0.27}, "Ge": {"effective_coordination_number": 3.83, "oxygen_bond_angstrom": 1.756, "share_of_its_oxygens_on_Si": 0.27, "share_of_its_oxygens_on_Hf": 0.47}}, "Si_O_Si_bridges": 44, "oxygens_on_one_Si": 8, "O_O_bonds": 0}, "structure_from_the_learned_potentials": {"cell_angstrom": [10.5, 10.5, 28.0], "elements": "O O O Si O O Si O O Si Si Si O O Si Si O Si O Si O Si Si Si O O Si O Si O O O Si Si O O Si O O Si O O Si O O O O O O O O O O Si O Si Si O O Si O O O O O O O O Si O O O O Hf Hf O O O O O O O O Hf Hf O O Hf O O O Hf O O O O Hf Hf O O O O Hf O Hf O O O Hf O Hf Hf O O O O O Hf Hf Hf O O O Hf Hf O O Hf O Hf O O O Hf O Hf O O O O Hf O Hf O Be O Be Be O Be Ge O O Ge O O O O O Ge Ge O O O", "tags": "01101111001111000100001000001101110101111011110100001100111001111000101021211221222121121211111111222211122221221211122112212211122222112112221111111111111111111111", "positions_angstrom": [[9.99, 1.163, 5.281], [6.618, 0.938, 10.843], [2.23, 6.643, 12.821], [6.334, 0.602, 7.071], [0.024, 8.493, 9.236], [0.457, 5.583, 15.078], [4.475, 2.863, 15.395], [1.128, 0.233, 8.642], [8.33, 4.993, 7.774], [7.31, 4.896, 9.038], [0.116, 1.423, 9.064], [4.192, 8.5, 9.674], [7.88, 9.041, 10.33], [9.074, 6.742, 11.051], [10.016, 8.405, 7.662], [2.273, 7.023, 6.891], [2.165, 5.665, 5.993], [7.67, 7.446, 10.665], [5.89, 4.426, 8.357], [10.462, 2.546, 6.07], [2.137, 4.033, 8.063], [7.879, 7.685, 5.848], [2.954, 5.295, 12.202], [8.198, 4.75, 6.157], [9.816, 9.944, 7.161], [5.176, 10.099, 6.519], [4.969, 8.501, 6.741], [7.59, 0.715, 6.053], [5.115, 0.496, 11.393], [6.996, 6.447, 9.551], [8.616, 7.689, 7.286], [0.486, 2.993, 14.426], [9.643, 5.222, 10.829], [1.29, 9.469, 9.615], [2.608, 6.528, 8.416], [2.948, 2.33, 15.081], [9.007, 10.452, 5.836], [4.629, 3.531, 16.925], [2.726, 5.015, 10.62], [7.7, 0.119, 9.882], [2.59, 8.774, 15.159], [3.49, 7.952, 6.297], [5.046, 7.111, 12.044], [1.49, 10.099, 11.107], [9.153, 0.906, 9.695], [4.453, 8.098, 13.252], [8.546, 9.016, 5.084], [10.205, 4.662, 12.242], [6.987, 0.029, 8.436], [0.841, 7.789, 6.941], [8.214, 6.169, 5.314], [1.482, 3.083, 5.71], [2.711, 8.871, 9.235], [1.965, 2.723, 13.829], [6.249, 7.796, 6.003], [5.566, 3.624, 6.959], [1.933, 5.209, 9.215], [4.898, 9.609, 10.598], [8.336, 4.339, 10.217], [2.477, 4.132, 6.478], [10.492, 2.224, 7.653], [5.546, 1.651, 15.633], [4.249, 7.233, 10.654], [3.704, 1.301, 11.028], [6.612, 7.404, 11.927], [5.664, 2.043, 7.271], [4.088, 3.887, 6.33], [4.992, 8.235, 8.33], [2.052, 1.149, 11.267], [6.736, 4.058, 5.91], [0.353, 5.282, 9.692], [9.41, 3.754, 5.727], [3.445, 0.35, 20.902], [8.897, 0.228, 18.837], [2.033, 5.607, 21.387], [9.991, 3.731, 17.1], [2.603, 9.125, 19.247], [8.654, 2.109, 22.866], [8.656, 9.104, 22.868], [2.206, 5.545, 19.265], [0.918, 0.358, 21.101], [6.169, 3.859, 21.102], [0.596, 9.108, 22.913], [6.207, 5.596, 17.446], [9.95, 0.357, 22.494], [1.854, 1.474, 12.823], [1.752, 7.327, 17.349], [2.034, 9.107, 21.387], [7.206, 7.326, 17.474], [8.655, 5.609, 22.869], [10.195, 0.64, 16.369], [8.796, 3.852, 18.763], [10.027, 1.953, 18.877], [4.579, 5.62, 12.505], [7.507, 5.586, 19.236], [7.754, 0.846, 14.319], [3.29, 7.244, 18.724], [6.114, 2.042, 17.705], [8.697, 7.352, 20.909], [3.404, 9.105, 22.86], [8.698, 0.353, 20.911], [0.595, 2.108, 22.915], [1.169, 9.159, 16.6], [5.183, 0.071, 17.953], [0.667, 5.499, 17.108], [6.17, 0.36, 21.101], [3.444, 3.854, 20.904], [0.916, 3.857, 21.099], [4.697, 7.357, 22.488], [9.994, 5.606, 18.85], [7.285, 9.108, 21.394], [2.032, 2.108, 21.386], [9.608, 6.924, 16.824], [5.843, 2.108, 22.915], [4.949, 3.834, 14.274], [7.208, 3.809, 17.45], [7.499, 2.05, 19.288], [4.697, 0.356, 22.487], [9.95, 3.857, 22.493], [0.841, 2.178, 17.389], [2.148, 2.127, 19.169], [0.919, 7.357, 21.101], [6.17, 7.359, 21.103], [3.428, 3.882, 18.724], [4.697, 3.857, 22.488], [5.844, 5.607, 22.916], [4.642, 5.542, 18.68], [6.195, 9.085, 17.01], [2.511, 3.988, 13.001], [7.284, 2.108, 21.393], [3.402, 2.106, 22.857], [3.404, 5.609, 22.858], [0.597, 5.606, 22.913], [9.949, 7.356, 22.493], [5.691, 9.635, 15.158], [8.812, 7.356, 18.719], [3.446, 7.353, 20.902], [4.661, 2.228, 19.074], [2.097, 0.405, 17.23], [8.694, 3.856, 20.911], [7.284, 5.608, 21.395], [5.844, 9.11, 22.915], [3.422, 0.464, 18.813], [10.073, 9.144, 18.333], [7.62, 5.531, 14.644], [6.269, 5.725, 15.42], [6.192, 0.638, 14.531], [4.941, 5.299, 14.675], [4.702, 7.876, 17.483], [5.014, 9.441, 13.826], [10.042, 4.476, 14.035], [0.014, 8.787, 15.021], [2.002, 3.878, 17.256], [3.001, 7.352, 14.282], [8.4, 4.251, 14.457], [7.641, 0.605, 17.184], [3.678, 6.072, 15.188], [8.142, 9.075, 15.925], [1.042, 2.066, 10.304], [8.628, 0.292, 15.651], [9.174, 7.73, 15.307], [7.576, 9.154, 19.24], [8.363, 6.811, 14.16], [5.256, 0.265, 13.018]]}, "structure_after_r2SCAN": {"cell_angstrom": [10.5, 10.5, 28.0], "elements": "O O O Si O O Si O O Si Si Si O O Si Si O Si O Si O Si Si Si O O Si O Si O O O Si Si O O Si O O Si O O Si O O O O O O O O O O Si O Si Si O O Si O O O O O O O O Si O O O O Hf Hf O O O O O O O O Hf Hf O O Hf O O O Hf O O O O Hf Hf O O O O Hf O Hf O O O Hf O Hf Hf O O O O O Hf Hf Hf O O O Hf Hf O O Hf O Hf O O O Hf O Hf O O O O Hf O Hf O Be O Be Be O Be Ge O O Ge O O O O O Ge Ge O O O", "tags": "01101111001111000100001000001101110101111011110100001100111001111000101021211221222121121211111111222211122221221211122112212211122222112112221111111111111111111111", "positions_angstrom": [[9.99, 1.163, 5.281], [6.571, 0.913, 10.81], [2.147, 6.601, 12.695], [6.334, 0.602, 7.071], [-0.002, 8.476, 9.234], [0.413, 5.494, 14.887], [4.425, 2.783, 15.103], [1.111, 0.215, 8.618], [8.33, 4.993, 7.774], [7.31, 4.896, 9.038], [0.089, 1.399, 9.043], [4.153, 8.462, 9.646], [7.867, 9.028, 10.334], [9.062, 6.718, 11.025], [10.016, 8.405, 7.662], [2.273, 7.023, 6.891], [2.165, 5.665, 5.993], [7.658, 7.431, 10.654], [5.89, 4.426, 8.357], [10.462, 2.546, 6.07], [2.137, 4.033, 8.063], [7.879, 7.685, 5.848], [2.875, 5.246, 12.137], [8.198, 4.75, 6.157], [9.816, 9.944, 7.161], [5.176, 10.099, 6.519], [4.969, 8.501, 6.741], [7.59, 0.715, 6.053], [5.052, 0.481, 11.303], [6.994, 6.446, 9.526], [8.616, 7.689, 7.286], [0.425, 2.867, 14.376], [9.632, 5.201, 10.78], [1.269, 9.445, 9.583], [2.608, 6.528, 8.416], [2.904, 2.221, 14.915], [9.007, 10.452, 5.836], [4.552, 3.502, 16.601], [2.727, 4.948, 10.562], [7.684, 0.101, 9.882], [2.54, 8.734, 14.977], [3.49, 7.952, 6.297], [5.002, 7.085, 11.98], [1.469, 10.07, 11.064], [9.136, 0.883, 9.684], [4.352, 8.058, 13.142], [8.546, 9.016, 5.084], [10.21, 4.574, 12.146], [6.987, 0.029, 8.436], [0.841, 7.789, 6.941], [8.214, 6.169, 5.314], [1.482, 3.083, 5.71], [2.687, 8.856, 9.185], [1.891, 2.652, 13.723], [6.249, 7.796, 6.003], [5.566, 3.624, 6.959], [1.918, 5.207, 9.188], [4.853, 9.56, 10.579], [8.319, 4.318, 10.2], [2.477, 4.132, 6.478], [10.492, 2.224, 7.653], [5.481, 1.576, 15.363], [4.22, 7.168, 10.586], [3.66, 1.288, 10.895], [6.568, 7.368, 11.886], [5.664, 2.043, 7.271], [4.088, 3.887, 6.33], [4.992, 8.235, 8.33], [2.025, 1.121, 11.177], [6.736, 4.058, 5.91], [0.34, 5.302, 9.646], [9.41, 3.754, 5.727], [3.228, 0.231, 20.528], [8.769, 0.131, 18.486], [1.815, 5.488, 21.013], [9.861, 3.682, 16.818], [2.432, 9.012, 18.863], [8.436, 1.989, 22.493], [8.438, 8.985, 22.494], [1.993, 5.438, 18.863], [0.7, 0.238, 20.728], [5.951, 3.739, 20.728], [0.378, 8.989, 22.54], [5.998, 5.48, 17.065], [9.732, 0.237, 22.12], [1.801, 1.411, 12.726], [1.683, 7.222, 17.003], [1.816, 8.988, 21.013], [7.136, 7.133, 17.038], [8.437, 5.489, 22.495], [10.044, 0.505, 16.064], [8.614, 3.75, 18.413], [9.852, 1.845, 18.498], [4.519, 5.592, 12.469], [7.29, 5.478, 18.878], [7.642, 0.732, 13.986], [3.172, 7.132, 18.376], [5.972, 1.928, 17.395], [8.48, 7.232, 20.536], [3.186, 8.986, 22.486], [8.48, 0.233, 20.537], [0.378, 1.989, 22.541], [1.014, 9.06, 16.334], [5.04, -0.049, 17.658], [0.581, 5.413, 16.94], [5.952, 0.24, 20.728], [3.227, 3.735, 20.53], [0.699, 3.738, 20.725], [4.48, 7.238, 22.115], [9.797, 5.508, 18.588], [7.068, 8.989, 21.021], [1.814, 1.989, 21.012], [9.605, 6.906, 16.564], [5.626, 1.988, 22.541], [4.866, 3.674, 13.915], [7.06, 3.702, 17.107], [7.333, 1.931, 18.941], [4.479, 0.237, 22.113], [9.732, 3.737, 22.119], [0.683, 2.094, 17.001], [1.959, 2.017, 18.809], [0.701, 7.237, 20.727], [5.953, 7.239, 20.73], [3.271, 3.766, 18.366], [4.48, 3.738, 22.114], [5.626, 5.487, 22.542], [4.467, 5.414, 18.381], [6.154, 8.96, 16.794], [2.386, 3.951, 12.923], [7.066, 1.989, 21.02], [3.185, 1.986, 22.483], [3.187, 5.489, 22.485], [0.38, 5.487, 22.54], [9.732, 7.237, 22.119], [5.619, 9.575, 14.975], [8.637, 7.229, 18.374], [3.229, 7.234, 20.528], [4.475, 2.116, 18.714], [1.939, 0.318, 16.875], [8.477, 3.736, 20.537], [7.067, 5.489, 21.022], [5.626, 8.99, 22.541], [3.255, 0.352, 18.442], [9.937, 9.045, 18.082], [7.551, 5.372, 14.364], [6.17, 5.577, 15.038], [6.094, 0.548, 14.28], [4.856, 5.178, 14.233], [4.667, 7.711, 17.223], [4.826, 9.415, 13.721], [9.983, 4.367, 13.919], [-0.046, 8.679, 14.688], [1.88, 3.761, 16.897], [2.918, 7.264, 14.175], [8.336, 4.079, 14.264], [7.505, 0.485, 16.848], [3.636, 5.936, 14.982], [8.071, 8.942, 15.617], [1.013, 2.059, 10.256], [8.497, 0.157, 15.316], [9.13, 7.609, 15.008], [7.366, 9.031, 18.816], [8.355, 6.619, 13.899], [5.1, 0.245, 12.919]]}, "run_times": ["melt and quench of 2 cells with the learned potential PET-MAD, 64 runs (164 atoms): 3,076 to 6,267 s each on 4 vCPUs (AMD EPYC).", "r²SCAN relaxation, 128 runs (164 atoms): 103 to 547 s each on 16 vCPUs (AMD EPYC, Intel Xeon).", "HSE06 single point, 4 runs (164 atoms): 415 to 1,285 s each on 16 vCPUs (AMD EPYC, Intel Xeon)."]}